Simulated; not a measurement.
{"formula": "LiPa2Br11", "space_group": "Ibam", "property": "Bader charges", "method": {"name": "r²SCAN+rVV10, with Bader's analysis of the density", "program": "our DFT code", "known_error": "In our tests on over 100 crystals, our DFT code's and VASP's mean charges of an element differed by 0.01 e in the median, and by about 0.3 e at most, in perchlorates, where our DFT code's match a calculation with all the electrons."}, "notes": ["Sites are numbered by element in the order of the structure's list, and are given only where an element's atoms differ by 0.05 e or more.", "A Bader charge is not an oxidation state: in a salt it's usually smaller, and in an alloy it also counts how the atoms share the space.", "Our own script averages the atoms' charges, and gives any maximum of the density on a bond between two like atoms of a non-metal or metalloid to those atoms.", "The values leave out spin–orbit coupling.", "The remaining notes are on the crystal's structure and ground state.", "Few compounds of Pa have been made, so a missing competing phase is likelier than usual.", "Where empty 5f levels set the gap, that in r²SCAN+rVV10 can be far narrower than a hybrid functional's, and we haven't tested it against measurement.", "With spin–orbit coupling a gap in r²SCAN+rVV10 is usually too narrow, so it needn't be nearer the real one than the gap without."], "caution": "The crystal's structure or ground state is in some doubt; see the notes after the results.", "structure": {"cell": {"a": 11.024, "b": 14.452, "c": 13.801}, "sites": [["Li", "4a", 0, 0, 0.25], ["Pa", "8j", 0.2368, 0.419, 0], ["Br", "4d", 0.5, 0, 0], ["Br", "8j", 0.0586, 0.8253, 0], ["Br", "16k", 0.1548, 0.3162, 0.1459], ["Br", "16k", 0.1817, 0.0464, 0.1314]], "relaxed_in": "r²SCAN+rVV10", "starting_structure": "a calculated one from the Alexandria database"}, "values": {"mean_charges_e": {"Li": 0.92, "Pa": 2.42, "Br": -0.52}, "charges_of_unlike_sites_e": {"Br1": -0.57, "Br2": -0.48, "Br3": -0.48, "Br4": -0.58}, "mean_basin_volumes_Å3": {"Li": 4.7, "Pa": 19.2, "Br": 40.1}}, "ground_state": {"method": "r²SCAN+rVV10", "program": "our DFT code", "energy_above_hull_meV_per_atom": 80, "magnetic_order": "none"}, "notes_on_the_results": {"notes": ["The basins leave out 12% of the cell, where the density is under 0.001 electrons per bohr³.", "The remaining notes are on the crystal's structure and ground state.", "The crystal's relaxation moved far from the starting structure."]}, "run_times": {"this_property": ["Our DFT code, r²SCAN+rVV10 single point with Bader charges (28 atoms, 45 k-points): 46 s on 16 vCPUs (AMD EPYC)."]}}